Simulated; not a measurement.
{"property": "migration barrier, by several methods", "host": "HfZrO4", "host_structure": "ordered ferroelectric", "defect": "interstitial H", "charge": -1, "unpaired_electrons": 0, "definition": "The highest point of the lowest path that was found on which the guest can travel without end in at least one direction, counted from the defect's lowest form (a form is a relaxed local minimum), at a fixed charge and spin. As for diffusion in equilibrium, the path needn't pass through that form, though a guest that starts there has to get out of it first. The guest may take a host atom's site while that atom stays beside it (within 3.3 Å for the lowest form, unless the path has a lower one, and about 4.7 Å on the way, or 0.3 Å more in the larger cell). It leaves out the energy to form the defect, and any trapping at others. That path is r²SCAN's, for travel along [0 0 1]. A rough first look in r²SCAN tried the charges +1 and −1. This one was taken as the lowest of those over part of the gap. It needn't be the stable one at a given Fermi level.", "in_every_method": "The structures are r²SCAN's, in fixed supercells on the host's r²SCAN lattice, and the other methods' values are at those. A method shares the doubts of those that it builds on. There is no zero-point, thermal or spin–orbit term, and the two functionals have no added dispersion term. The values are for supercells with no spin polarisation, and a state with opposite moments on two parts of the defect can be lower. A charged cell has a uniform background, and no correction, which would nearly cancel in a barrier.", "check_against_measurements": "The only measured barriers of interstitials in oxides were of H, Li and He in TiO₂, SnO₂ and In₂O₃. The methods agreed far better with each other than with those. The search can miss a lower form or path, which no later method would mend, and a measured barrier can include trapping or be along a harder direction.", "methods": [{"method": "r²SCAN", "program": "dft", "how": "Plane-wave PAW DFT, on the host's r²SCAN lattice, with the supercell fixed and all atoms free. Forms were relaxed from many starts and joined by climbing-image elastic bands, in r²SCAN at 420 eV, in 96 sites with one mean-value k-point. The search then went on from its low forms and hops in 240 sites with the Γ point. In all it took 102 relaxations and 65 bands in r²SCAN. r²SCAN's barrier is from single points on the deciding structures, at 520 eV with one mean-value k-point. Those runs were made earlier, and aren't among the times below.", "known_error": "It missed 5 measured barriers in oxides by 0.42 eV on average (at worst 1.16 too low).", "barrier_eV": 0.74}, {"method": "HSE06", "program": "dft", "how": "r²SCAN's value, plus the change from r²SCAN to HSE06 in self-consistent single points, in 96 sites at 520 eV with one mean-value k-point.", "known_error": "It missed 5 measured barriers in oxides by 0.44 eV on average (at worst 1.17 too low).", "barrier_eV": 0.81}, {"method": "RPA+ on r²SCAN's orbitals", "program": "dft", "how": "r²SCAN's value, plus the change from r²SCAN to exact exchange with random-phase correlation and a local short-range correction, evaluated once on r²SCAN's orbitals. That is for the whole cell of 96 sites at 500 eV, without the cores' correlation, at the one k-point (½, ½, 0).", "known_error": "It missed 5 measured barriers in oxides by 0.47 eV on average (at worst 1.16 too low). Another k-point moved its change by up to 0.24 eV in a test with a small gap, and by 0.03 or less in four others.", "barrier_eV": 0.75, "each_run_with_its_scf": ["41.9 minutes on 32 vCPUs, with 31 GiB", "39.4 minutes on 32 vCPUs, with 31 GiB"]}, {"method": "RPA+ on HSE06's orbitals", "program": "dft", "how": "HSE06's value, plus the change from HSE06 to exact exchange with random-phase correlation and a local short-range correction, evaluated once on HSE06's orbitals. That is for the whole cell of 96 sites at 500 eV, without the cores' correlation, at the one k-point (½, ½, 0).", "known_error": "It missed 5 measured barriers in oxides by 0.47 eV on average (at worst 1.16 too low). Other k-points moved its change by up to 0.05 eV in five hops in Si and Ge.", "barrier_eV": 0.76, "each_run_with_its_scf": ["61.3 minutes on 60 vCPUs, with 45 GiB", "29.6 minutes on 60 vCPUs, with 45 GiB"]}, {"method": "CCSD(T) embedded in RPA+", "program": "dft", "how": "The value in RPA+ on HSE06's orbitals, plus the change when coupled cluster with singles, doubles and perturbative triples replaces it for a region around the defect, in the same cell and at the same k-point. It keeps about 8 to 11 virtual natural orbitals for each occupied one, with an MP2 correction for more. The rest of the crystal stays in RPA+.", "known_error": "It missed 5 measured barriers in oxides by 0.46 eV on average (at worst 1.13 too low). A larger region or more virtual orbitals moved it by up to 0.03 eV in five simple closed-shell hops.", "why_null": "It wasn't run, since a region of whole shells, with all the nearest neighbours of the atoms that change, would have over about 48 occupied orbitals, the limit that was set for these machines' memory.", "barrier_eV": null}], "structures": {"about": "r²SCAN's places in the smaller cell, in Å, of the atoms near the change, at the minimum and then at the saddle, where like atoms are paired by nearness. The saddle needn't lie beside the minimum, so the arrows needn't show a single hop, and an atom's periodic image may be nearer to the guest than the place that is shown.", "unit_cell_ang": [[5.079, 0.0, 0.0], [0.0, 5.051, 0.0], [-0.016, 0.0, 5.266]], "supercell_ang": [[0.032, 0.0, -10.531], [0.016, -10.103, -5.266], [-10.141, 0.0, -5.266]], "atoms": ["H 0.00 0.00 0.00 → -2.13 0.83 -1.27", "O -1.65 1.20 -0.58 → -0.38 0.64 -0.11", "Zr 1.93 -0.17 0.19 → 1.90 -0.09 0.17", "Zr -3.13 -0.13 0.20 → -3.11 -0.17 0.12", "Hf -0.44 -0.13 -1.95 → -0.50 -0.12 -2.02", "Hf -0.52 2.54 0.52 → -0.40 2.55 0.59", "O -3.93 0.83 -1.58 → -4.17 0.98 -1.47", "Zr -2.93 2.44 -2.32 → -2.98 2.41 -2.34", "O 0.82 -1.75 -0.95 → 0.73 -1.62 -0.90", "O -1.13 1.50 -3.02 → -1.06 1.59 -2.98", "O 1.39 0.81 -1.63 → 1.54 0.74 -1.73", "O 0.74 -1.20 1.83 → 0.69 -1.15 1.79", "O 1.32 1.61 1.06 → 1.53 1.71 1.05", "O -1.77 -1.46 -1.00 → -1.81 -1.52 -1.00", "O -1.76 3.67 -1.08 → -1.71 3.44 -0.98", "Hf -0.52 -2.46 0.53 → -0.55 -2.49 0.55", "O -1.81 -1.10 1.59 → -1.85 -1.12 1.60", "O -1.23 1.51 2.22 → -1.18 1.56 2.30", "O -3.84 1.54 1.10 → -3.66 1.56 1.03", "O -1.79 -1.15 -3.66 → -1.82 -1.14 -3.65", "O 0.75 3.51 -0.86 → 0.80 3.51 -0.87", "Hf -0.53 -0.16 3.17 → -0.57 -0.16 3.17", "O -4.34 -1.54 -0.84 → -4.37 -1.52 -0.87"]}, "run_times": ["r²SCAN single point, in the DFT code, 2 runs (97 atoms): 11 to 13 s each on 16 vCPUs (AMD EPYC).", "HSE06 single point, in the DFT code, 2 runs (97 atoms): 66 to 69 s each on 16 vCPUs (AMD EPYC).", "RPA+ single point on r²SCAN's orbitals, in the DFT code, 2 runs (97 atoms): 2,366 to 2,515 s each on 32 vCPUs (AMD EPYC).", "RPA+ single point on HSE06's orbitals, in the DFT code, with no result, 2 runs (97 atoms): 898 to 955 s each on 32 vCPUs (AMD EPYC).", "RPA+ single point on HSE06's orbitals, in the DFT code, 2 runs (97 atoms): 1,774 to 3,682 s each on 60 vCPUs (AMD EPYC, Intel Xeon)."]}